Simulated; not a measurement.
{"formula": "Ga2TeSeS", "space_group": "Cc", "property": "Bader charges", "method": {"name": "r²SCAN+rVV10, with Bader's analysis of the density", "program": "our DFT code", "known_error": "In our tests on over 100 crystals, our DFT code's and VASP's mean charges of an element differed by 0.01 e in the median, and by about 0.3 e at most, in perchlorates, where our DFT code's match a calculation with all the electrons."}, "notes": ["Sites are numbered by element in the order of the structure's list, and are given only where an element's atoms differ by 0.05 e or more.", "A Bader charge is not an oxidation state: in a salt it's usually smaller, and in an alloy it also counts how the atoms share the space.", "Our own script averages the atoms' charges, and gives any maximum of the density on a bond between two like atoms of a non-metal or metalloid to those atoms.", "The values leave out spin–orbit coupling.", "The remaining notes are on the crystal's structure and ground state.", "Without spin–orbit coupling, a narrow gap in r²SCAN+rVV10 of a compound of Sb, Te, Hg or Tl can be too wide as well as too narrow."], "structure": {"cell": {"a": 11.77, "b": 7.037, "c": 7.201, "beta": 120.04}, "sites": [["Ga", "4a", 0, 0.0655, 0], ["Ga", "4a", 0.1703, 0.4133, 0.4928], ["Te", "4a", 0.2201, 0.1005, 0.6913], ["Se", "4a", 0.0339, 0.4071, 0.103], ["S", "4a", 0.3707, 0.427, 0.126]], "relaxed_in": "r²SCAN+rVV10", "starting_structure": "a calculated one from the Open Quantum Materials Database"}, "values": {"mean_charges_e": {"Ga": 1.03, "Te": -0.41, "Se": -0.73, "S": -0.91}, "charges_of_unlike_sites_e": {"Ga1": 1.05, "Ga2": 1.0}, "mean_basin_volumes_Å3": {"Ga": 14.9, "Te": 39.3, "Se": 32.0, "S": 28.0}}, "ground_state": {"method": "r²SCAN+rVV10", "program": "our DFT code", "energy_above_hull_meV_per_atom": 54, "magnetic_order": "none"}, "run_times": {"this_property": ["Our DFT code, r²SCAN+rVV10 single point with Bader charges (10 atoms, 144 k-points): 66 s on 4 vCPUs (Intel Xeon)."]}}